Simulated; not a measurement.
{"formula": "Sc6Zn5Sn", "space_group": "Cmmm", "property": "optical response and colour of a metal", "method": {"name": "r²SCAN", "program": "dft", "known_error": "In our tests on 21 metals, its reflectance near 633 nm missed the measured one by 4 percentage points in the median, but by 19 to 28 in copper, TiN and AuAl₂, and in an earlier test by 38 in VN."}, "notes": ["The spectrum is that of independent particles, without local fields or spin–orbit coupling. The free electrons' damping isn't calculated, but taken as 0.1 eV. The transitions between bands are smeared by 0.1 eV, and their lifetimes, which would smooth peaks and dips, are left out.", "A reflectance is a flat surface's at normal incidence, and the colour is that of its mirror reflection in daylight. They and ε are means over polarisations. The film is free-standing and has that mean ε, and the sunlight is AM1.5G. The sphere is far smaller than the wavelength, and a value for a range is a mean over photon energy.", "The lowest plasmon is taken as the first energy at which ε₁ rises through zero with an ε₂ under 2, or under 5 if that zero is sharp. The strongest peak of energy loss can lie far higher. Over 8 eV ε₁ often grazes zero, so the plasmon can be many eV wide, and another zero could have counted. Its energy hasn't been tested against measurement."], "values": {"unscreened_plasma_energy_of_free_electrons_eV": 2.88, "least_unscreened_plasma_energy_over_polarisations_eV": 2.61, "polarisation_of_plasmon_and_onset": "along a", "lowest_plasmon_eV": 13.59, "interband_onset_eV": null, "reflectance_percent": {"450 nm": 47, "550 nm": 51, "633 nm": 55, "650 nm": 55}, "permittivity_at_633_nm": {"ε1": -0.02, "ε2": 22}, "interband_ε2": {"0.5 eV": 23, "0.75 eV": 7.3, "1 eV": 11, "1.25 eV": 23, "1.5 eV": 27, "2 eV": 21, "3 eV": 13, "5 eV": 7.9}, "plasmonic_quality_−ε1/ε2_at_633_nm": 0.0, "colour_CIELAB": {"L*": 77, "a*": 2, "b*": 4, "C*": 5}, "sunlight_absorbed_by_an_opaque_piece_percent": 48, "daylight_through_a_10_nm_film_percent": 26, "width_of_hyperbolic_range_eV": 0.0, "absorption_of_a_small_sphere_in_water_um2_per_um3": {"400 to 700 nm": 16, "700 to 1350 nm": 4.1}, "mean_interband_ε2_from_800_to_2500_nm": 16}, "structure": {"cell": {"a": 4.759, "b": 14.321, "c": 6.74}, "sites": [["Sc", "4k", 0, 0, 0.2396], ["Sc", "8n", 0, 0.3288, 0.2421], ["Zn", "2b", 0.5, 0, 0], ["Zn", "4i", 0, 0.1644, 0], ["Zn", "4j", 0, 0.1733, 0.5], ["Sn", "2c", 0.5, 0, 0.5]], "relaxed_in": "r²SCAN", "starting_structure": "a calculated one from the Alexandria database"}, "ground_state": {"method": "r²SCAN", "program": "dft", "energy_above_hull_meV_per_atom": 33, "magnetic_order": "none"}, "notes_on_the_results": {"notes": ["The free electrons' plasma energy is 2.88 eV (3.1 along a, 2.6 along b and 2.9 along c). The plasmon is given for light polarised along a, where the crystal conducts best. That polarisation's ε₁ first rises through zero at 0.80 eV, but with an ε₂ of 9.0 that is too damped to count as a plasmon. The lowest zero that is sharp, or has little loss, is the plasmon at 13.59 eV.", "Up to 8 eV, the mean ε₂ of the transitions between bands has local peaks of 27 at 1.5 eV and 12 at 5.9 eV. For light polarised along a, the ε₂ of the transitions between bands is already over 1 at 0.3 eV, the lowest energy that is looked at, so no onset is given. A clear window, in which it stays under 1 just above the plasmon, is looked for only where the plasmon lies under 5 eV.", "At 633 nm, depending on the polarisation, it reflects 54% along a, 55% along b and 56% along c, a contrast of 2 points.", "Between 0.5 and 5 eV, a small sphere of it in water absorbs with its most prominent peak at 0.77 eV, where its cross-section for each volume is 8.2 μm² per μm³ and ε is −3.3 + 9.1i for the polarisation that absorbs most. By 5 eV that cross-section has risen further, to 57. The sphere's plasmon needs ε₁ near −3.5 and a small ε₂.", "From 4.42 eV to 5.52 eV, ε₁ is negative for one polarisation and positive for another, and that is the widest of several such stretches. But to count as hyperbolic it has to be larger in size than ε₂ in both, and no such range is 0.05 eV wide. Within that stretch it comes nearest at 5.18 eV, where ε is −0.52 + 8.0i along a, 0.47 + 7.3i along b and −0.20 + 7.6i along c."]}, "run_times": {"this_property": ["r²SCAN single point with independent-particle optics (12 atoms, 270 k-points, 135-point k-mesh for the optics, 169 bands, k·p interpolation between the k-points): 1.8 min on 4 vCPUs (AMD EPYC)."]}}